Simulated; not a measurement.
{"film": "amorphous Ta₃N₅", "guest": "Li", "method": "Plane-wave PAW DFT in our DFT code, at Γ, in fixed periodic cells with one added atom of the guest. Many starts were proposed by a learned potential, and r²SCAN found every structure here, with a cutoff of 330 eV, coarse grids and a held total spin. Energies are single points at those structures, with a free spin and the program's search for lower electronic states, in r²SCAN, r²SCAN+rVV10 and PBEsol at 570 eV, and in HSE06 and DD-PBE0 at 510 eV. (The cutoffs are smooth, and the program's warnings quote their upper ends, 10% higher.) Another method may prefer another site, spin or path than r²SCAN's. DD-PBE0 is PBE0 with 1/ε∞ of exact exchange, here 0.11. A full shell with a wide gap was tested for a magnetic state only in r²SCAN. There is no spin–orbit coupling, and no thermal or zero-point term. A cell's highest filled and lowest empty Kohn–Sham levels are given where they lie at the guest, shifted for its images, which can put them outside the gap.", "cells": "The film is modelled by 5 periodic cells, with no surface, which were chosen from 8 for a low energy and a wide gap. They were quenched from the melt, with springs to keep hot anions from pairing: 3 by the learned potential NEP89, under 1 GPa, at a median of about 40 K/ps and 2 by the learned potential PET-MAD-S 1.6 at a median of about 300 K/ps. The learned potential PET-MAD-S 1.6 then annealed each briefly and kept whichever of 230 or more local disturbances lowered it, and r²SCAN+rVV10 relaxed it to zero stress. This record uses 2 of them.", "check_against_measurements": "We found no measured energy of solution or charge level to check these against. Ten ions' bonds in silica, two silicate glasses and As₂Se₃ were a mean of 3.7% from those in X-ray absorption, and mostly too long, which missed our mark of 3%. The measured ions have compensating charges nearby, which these lack, and six are in a glass of another composition.", "known_errors": "Cells scatter by a median 0.14 eV, and in 10 trials another seed's first search moved the stablest energy by a mean of 0.15 eV (each about 6% of a typical one), and at worst by 0.65 eV. In cells four times as large, 9 energies at charge +1 moved by a mean of 0.02 eV (about 1%), 16 at +2 by 0.10 eV (2%), and 10 at higher charges by 0.25 eV (5%), and at worst by 0.53 eV. About a tenth of charged sites have a potential that is centred away from the guest, and can be further off. VASP's r²SCAN, at the same structures, differed from 21 energies of solution by a mean of 0.04 eV (1.5%). A search twice as hard found a site over 0.1 eV lower for 16 of 81 charges, and ended that much higher for 3. Real films have rarer and deeper sites, and other defects, than a few small cells do, and their density may differ.", "film_alone": {"atoms_in_a_cell": {"N": 70, "Ta": 42}, "density_g_per_cm3": 10.28, "r²SCAN_permittivity_at_Γ_as_a_median_of_three_cells": {"static": 42.15, "optical": 8.98}, "gap_at_Γ_eV": {"r²SCAN": 1.71, "r²SCAN+rVV10": 1.7, "PBEsol": 1.41, "HSE06": 2.33, "DD-PBE0": 2.14}}, "definitions": "An energy of solution is that of moving one atom from its own crystal (bcc Li, relaxed in each semilocal method on a dense mesh), or from the vacuum, to the lowest site found in a cell. Any electrons go to or from the middle of that method's gap. A real contact sets another Fermi level, and each eV higher adds the charge × 1 eV, so a negative energy needn't mean that the metal dissolves. A charge is the whole cell's, and needn't be the guest's oxidation state. Its images are corrected by Kumagai and Oba's scheme. Charges from 0 to +1 were tried. A learned potential relaxed over 100 starts in a cell, in its voids and its bonds, and at each charge r²SCAN relaxed the lowest few and some others. The guest replaces no atom, so a slow reaction with the film could end lower. A charge has values only if r²SCAN leaves no loose electron, hole or spin in the film in at least half of the cells, though the film's own bonds may take up or give a pair of electrons. A level under 0 or over the gap lies in a band. Two of the film's atoms count as bonded up to 0.33 Å over their covalent radii's sum, unless both are Si, Ge, B or P and they share two or more N, O or C neighbours. A bond is listed as broken or made only if their distance also changes by over 0.5 Å, and a metal's contacts with metals, Si or Ge aren't listed.", "stablest_charge_at_mid-gap": {"r²SCAN": "+1", "r²SCAN+rVV10": "+1", "PBEsol": "+1", "HSE06": "+1", "DD-PBE0": "+1"}, "its_mean_energy_of_solution_eV": {"from_its_crystal": {"r²SCAN": -2.8, "r²SCAN+rVV10": -2.89, "PBEsol": -2.8}, "from_the_free_atom": {"r²SCAN": -4.37, "r²SCAN+rVV10": -4.51, "PBEsol": -4.48, "HSE06": -4.45, "DD-PBE0": -4.33}}, "references'_moments_μB": {"the_free_atom": 1.0}, "methods_agree_on": {"the_sign_from_its_crystal": true, "the_sign_from_the_free_atom": true}, "by_charge": {"+1": {"mean_from_its_crystal_eV": {"r²SCAN": -2.8, "r²SCAN+rVV10": -2.89, "PBEsol": -2.8}, "mean_from_the_free_atom_eV": {"r²SCAN": -4.37, "r²SCAN+rVV10": -4.51, "PBEsol": -4.48, "HSE06": -4.45, "DD-PBE0": -4.33}, "r²SCAN_lowest_sites": {"cell 1": {"from_its_crystal_eV": -2.84, "charge_correction_in_that_eV": 0.07, "film's_bonds_changed": "none", "neighbours_Å": "N 2.10, N 2.24, N 2.33", "guest's_Bader_charge_e": 0.91, "cell's_moment_μB": 0, "atoms_within_3.6_Å_of_the_guest_xyz": "N 1.80 0.14 -1.08; N -1.61 1.23 -0.95; N -0.41 -1.66 1.59; N 1.22 2.28 0.84; N -2.43 -1.41 -0.76; Ta -3.00 0.28 0.00; N -2.38 0.44 1.85; Ta 2.46 2.08 -0.70; Ta 2.82 -1.57 -1.08; Ta 0.27 -3.35 0.98; Ta -1.11 2.55 -2.14; Ta -1.38 -0.95 3.14"}, "cell 2": {"from_its_crystal_eV": -2.76, "charge_correction_in_that_eV": 0.03, "film's_bonds_changed": {"broken": {"Ta–N": 2}, "made": {"Ta–N": 4}}, "neighbours_Å": "N 2.04, N 2.13, N 2.15, N 2.15, N 2.30", "guest's_Bader_charge_e": 0.89, "cell's_moment_μB": 0, "atoms_within_3.6_Å_of_the_guest_xyz": "N -1.66 -0.48 -1.09; N 1.77 0.35 1.14; N -0.87 -1.36 1.41; N -0.93 1.39 1.35; N 0.77 1.79 -1.23; Ta 1.06 2.29 1.00; Ta -1.61 -2.37 -0.10; Ta -2.08 0.18 2.32; N -0.20 -3.08 -1.44; N 1.63 -1.93 2.31; Ta 0.30 1.58 -3.03; Ta -3.42 0.79 -0.49; Ta 1.58 -0.05 3.22; N -2.52 2.46 -0.73"}}}}, "charges_with_no_value": {"0": "In r²SCAN an electron lies in the film, away from the guest, in most or all of the cells."}, "run_times": ["the guest's starting places, by geometry alone, 2 runs: 6 to 26 s each on 4 vCPUs (AMD EPYC, Intel Xeon).", "relaxations with a learned potential, and not DFT, 8 runs (113 atoms): 5 to 23 s each on one shared H100.", "relaxations at each charge, in r²SCAN at the searches' cutoff, in our DFT code (113 atoms): 45 s on one H200.", "single points in r²SCAN, then r²SCAN+rVV10, then PBEsol, with the search for lower states, in our DFT code, 4 runs (112 to 113 atoms): 168 to 290 s each on 8 vCPUs (AMD EPYC, Intel Xeon).", "single points in HSE06, then DD-PBE0, with the search for lower states, in our DFT code, 2 runs (112 atoms): 21 to 22 s each on one H200.", "single points in HSE06, then DD-PBE0, with the search for lower states, in our DFT code (113 atoms): 598 s on 16 vCPUs (Intel Xeon).", "relaxations of the film with the guest taken out, in r²SCAN at the searches' cutoff, in our DFT code, 2 runs (112 atoms): 76 to 217 s each on 4 vCPUs (Intel Xeon).", "relaxations at each charge, in r²SCAN at the searches' cutoff, in our DFT code (113 atoms): 734 s on 8 vCPUs (AMD EPYC).", "relaxations at each charge, in r²SCAN at the searches' cutoff, in our DFT code: 2 s on 4 vCPUs (Intel Xeon).", "single points in HSE06, then DD-PBE0, with the search for lower states, in our DFT code (113 atoms): 21 s on one H100.", "single points in r²SCAN, with the search for lower states, in our DFT code (112 atoms): 151 s on 8 vCPUs (Intel Xeon).", "the free atom in r²SCAN, in our DFT code (1 atoms): 29 s on 8 vCPUs (AMD EPYC).", "the free atom in r²SCAN+rVV10, in our DFT code (1 atoms): 35 s on 8 vCPUs (AMD EPYC).", "the free atom in PBEsol, in our DFT code (1 atoms): 17 s on 8 vCPUs (AMD EPYC).", "the free atom in HSE06, in our DFT code (1 atoms): 22 s on 8 vCPUs (AMD EPYC).", "the free atom in DD-PBE0, in our DFT code (1 atoms): 22 s on 8 vCPUs (AMD EPYC).", "the guest's own crystal, relaxed in r²SCAN, in our DFT code (1 atoms): 8 s on 8 vCPUs (AMD EPYC).", "the guest's own crystal, relaxed in r²SCAN+rVV10, in our DFT code (1 atoms): 10 s on 8 vCPUs (AMD EPYC).", "the guest's own crystal, relaxed in PBEsol, in our DFT code (1 atoms): 7 s on 8 vCPUs (AMD EPYC)."]}